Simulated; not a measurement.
{"formula": "Ba2Mg2P3", "space_group": "C2/m", "property": "electric field gradients and quadrupole couplings", "method": {"name": "r²SCAN+rVV10", "program": "dft", "known_error": "In our tests on 74 crystals, 83 quadrupole couplings of various elements lay typically 10% from the measured ones, and within 25% four times in five, though small ones can be far off."}, "notes": ["The gradients are for atoms at rest. Vzz is the tensor's principal value of largest size. A coupling is the size of eQVzz/h, for the isotope's tabulated quadrupole moment Q (Stone, IAEA, INDC(NDS)-0833, 2021). A site's number counts its element's sites in the structure's order."], "caution": "Some of these results are doubtful; see the notes after them.", "values": {"sites": {"Ba1": {"Vzz_1e21_V_per_m2": 6.39, "asymmetry": 0.5, "isotope": "137Ba", "quadrupole_coupling_size_MHz": 36.5, "highest_NQR_line_MHz": 19.0}, "Ba2": {"Vzz_1e21_V_per_m2": -7.87, "asymmetry": 0.54, "isotope": "137Ba", "quadrupole_coupling_size_MHz": 44.9, "highest_NQR_line_MHz": 23.5}, "Mg1": {"Vzz_1e21_V_per_m2": 0.86, "asymmetry": 0.7, "Vzz_axis": "towards a neighbouring P", "isotope": "25Mg", "quadrupole_coupling_size_MHz": 4.13, "highest_NQR_line_MHz": 1.15}, "Mg2": {"Vzz_1e21_V_per_m2": 1.28, "asymmetry": 0.28, "Vzz_axis": "towards a neighbouring P", "isotope": "25Mg", "quadrupole_coupling_size_MHz": 6.15, "highest_NQR_line_MHz": 1.82}, "P1": {"Vzz_1e21_V_per_m2": 0.75, "asymmetry": 0.89}, "P2": {"Vzz_1e21_V_per_m2": 1.48, "asymmetry": 0.94}, "P3": {"Vzz_1e21_V_per_m2": 11.2, "asymmetry": 0.38}}}, "structure": {"cell": {"a": 16.859, "b": 4.404, "c": 12.361, "beta": 126.41}, "sites": [["Ba", "4i", 0.1146, 0, 0.4621], ["Ba", "4i", 0.2272, 0, 0.8285], ["Mg", "4i", 0.0859, 0, 0.1501], ["Mg", "4i", 0.4644, 0, 0.1821], ["P", "4i", 0.1073, 0, 0.9564], ["P", "4i", 0.3529, 0, 0.7095], ["P", "4i", 0.4385, 0, 0.3881]], "relaxed_in": "r²SCAN+rVV10", "starting_structure": "a calculated one from the Alexandria database"}, "ground_state": {"method": "r²SCAN+rVV10", "program": "dft", "energy_above_hull_meV_per_atom": 11, "magnetic_order": "none"}, "notes_on_the_results": {"notes": ["Where the asymmetry is near 1, Vzz's sign and axis say little.", "The remaining notes are on the crystal's structure and ground state.", "At its size, the gap in r²SCAN+rVV10 is typically 20 to 40% too narrow, by our tests, and can be under half the real one."]}, "run_times": {"this_property": ["r²SCAN+rVV10 single point with electric field gradients (14 atoms, 120 k-points): 10 s on 16 vCPUs (AMD EPYC)."]}}